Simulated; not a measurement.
{"formula": "Cs2KPu3O12", "space_group": "R-3m", "property": "magnetic ground state among collinear orders", "method": {"name": "r²SCAN", "program": "dft", "known_error": "On compounds of Ce, Yb and the actinides in our tests, it told rightly whether a magnet has a net moment or is an antiferromagnet in 29 of 41, and gave moments to 30 of 43 that have no magnetic order."}, "notes": ["The moments are spins alone, and a site's is that within a sphere whose radius is about 0.4 of its atom's shortest bond.", "A label such as O1 counts that element's sites, in the structure's order.", "The values with spin–orbit coupling rest on a further run, with no atom moved and the spins started along c. All the others leave it out. A small change in an actinide's spin doesn't show that the coupling matters little.", "A partly filled 5f shell has several states in r²SCAN, and a calculation can end in one that is up to 0.1 eV per atom above the lowest, with another gap and another ranking of the magnetic orders.", "The moments on plutonium are the spins alone, without the orbital moment, which opposes the spin and is usually as large or larger. The real moments on plutonium, and their order, may be quite different, or they may vanish.", "r²SCAN puts the filled 5f levels of plutonium too high and the empty ones too low, so the real gap may be much wider than r²SCAN's, as it was by 1.5 to 2 eV in our tests of three dioxides.", "With spin–orbit coupling a gap in r²SCAN is usually too narrow, so it needn't be nearer the real one than the gap without."], "caution": "Some of these results are doubtful; see the notes after them.", "structure": {"cell": {"a": 7.978, "c": 18.128}, "sites": [["Cs", "6c", 0, 0, 0.3937], ["K", "3a", 0, 0, 0], ["Pu", "9d", 0.5, 0, 0.5], ["O", "18h", 0.1273, 0.8727, 0.1504], ["O", "18h", 0.1447, 0.8553, 0.7357]], "relaxed_in": "r²SCAN", "starting_structure": "a calculated one from the Alexandria database"}, "values": {"magnetic_order": "ferrimagnetic", "kind_of_order_is_decided_in_this_method": false, "net_moment_μB_per_formula_unit": 1.0, "magnetisation_T": 0.035, "site_moments_μB": {"Pu": [0.99, -1.01], "O1": [-0.01, -0.08], "O2": [0.04, -0.04]}, "with_spin_orbit": {"sizes_of_spin_moments_μB": {"Pu": 0.95}, "net_spin_moment_μB_per_formula_unit": 0.97}, "without_it_on_the_same_k_points": {"sizes_of_spin_moments_μB": {"Pu": 1.0}, "net_spin_moment_μB_per_formula_unit": 1.0}, "list_of_orders": [{"order": "spins opposed in 2/3 of the Pu–Pu pairs at 3.99 Å, 1/3 at 6.47 Å and 2/3 at 6.91 Å", "energy_meV_per_magnetic_atom": -8.5}, {"order": "the ground state's order (spins opposed in 2/3 of the Pu–Pu pairs at 3.99 Å, 2/3 at 6.47 Å and 2/3 at 6.91 Å)", "energy_meV_per_magnetic_atom": -8.5}, {"order": "spins opposed in 2/3 of the Pu–Pu pairs at 3.99 Å, 2/3 at 6.47 Å and 1/3 at 6.91 Å", "energy_meV_per_magnetic_atom": -8.2}, {"order": "spins opposed in 2/3 of the Pu–Pu pairs at 3.99 Å, 1/3 at 6.47 Å and 1/3 at 6.91 Å", "energy_meV_per_magnetic_atom": -8.2}, {"order": "parallel spins", "energy_meV_per_magnetic_atom": 0}]}, "ground_state": {"method": "r²SCAN", "program": "dft", "energy_above_hull_meV_per_atom": 23}, "notes_on_the_results": {"notes": ["By their coarse meshes of k-points, the list's energies can be several meV off.", "The magnetic order is undecided, since the lowest states are too close to rank with confidence. One of them has opposed spins and no net moment, and the values are for another. Spins are opposed in 2/3 of the Pu–Pu pairs at 3.99 Å. The pairs that O bridges at over 140° are Pu–O–Pu at 3.99 Å (143°), 2/3 opposed.", "This is the lowest state found from seven collinear starts. The list's distances and energies, per Pu, are from rougher runs with fewer k-points, on the structure relaxed from parallel spins. With the full k-points, and relaxed only where that promised a gain, this state lies 8.5 meV per Pu below parallel spins. Relaxing this order promised next to no gain, so its structure is the one to which the parallel start relaxed. The list leaves out further states, from 0.0 up."]}}